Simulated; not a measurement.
{"formula": "K2MnSn3O8", "space_group": "R3m", "property": "Bader charges", "method": {"name": "r²SCAN+U (U = 1.7 eV on Mn), with Bader's analysis of the density", "program": "our DFT code", "known_error": "In our tests on over 100 crystals, our DFT code's and VASP's mean charges of an element differed by 0.01 e in the median, and by about 0.3 e at most, in perchlorates, where our DFT code's match a calculation with all the electrons."}, "notes": ["A Bader charge is not an oxidation state: in a salt it's usually smaller, and in an alloy it also counts how the atoms share the space.", "Our own script averages the atoms' charges, and gives any maximum of the density on a bond between two like atoms of a non-metal or metalloid to those atoms.", "The values leave out spin–orbit coupling.", "The remaining notes are on the crystal's structure and ground state.", "In our tests on oxides of divalent Mn or Ni, the gap in r²SCAN with a U was mostly too narrow, by up to 1.8 eV.", "r²SCAN+U can choose the wrong magnetic order, or give one to a crystal that really has none."], "structure": {"cell": {"a": 6.365, "c": 19.548}, "sites": [["K", "3a", 0, 0, 0], ["K", "3a", 0, 0, 0.3537], ["Mn", "3a", 0, 0, 0.5187], ["Sn", "9b", 0.1659, 0.8341, 0.8327], ["O", "3a", 0, 0, 0.2218], ["O", "3a", 0, 0, 0.7772], ["O", "9b", 0.16, 0.84, 0.1144], ["O", "9b", 0.1791, 0.8209, 0.5556]], "relaxed_in": "r²SCAN+U (U = 1.7 eV on Mn)", "starting_structure": "a calculated one from the Alexandria database"}, "values": {"mean_charges_e": {"K": 0.87, "Mn": 1.51, "Sn": 2.49, "O": -1.34}, "mean_basin_volumes_Å3": {"K": 21.2, "Mn": 10.9, "Sn": 10.5, "O": 16.1}}, "ground_state": {"method": "r²SCAN+U", "program": "our DFT code", "energy_above_hull_meV_per_atom": 29, "magnetic_order": "antiferromagnetic"}, "notes_on_the_results": {"notes": ["The basins leave out 7% of the cell, where the density is under 0.001 electrons per bohr³."]}, "run_times": {"this_property": ["Our DFT code, r²SCAN+U single point with Bader charges (28 atoms, 100 k-points, spin-polarised): 97 s on 16 vCPUs (Intel Xeon)."]}}